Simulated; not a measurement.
{"formula": "Nb2RuTe4", "space_group": "C2/m", "property": "orbital make-up of the electronic states", "method": {"name": "r²SCAN, with Löwdin's projections of the states", "program": "our DFT code", "known_error": "In our tests on 61 crystals, our DFT code and VASP agreed within 0.05 eV on a centre and 1 point on a share nine times in ten, but another choice of orbitals often changes a share by 10 to 60% of itself, and typically moves a centre by 0.1 eV, or by 0.3 for an early metal's d and 0.7 for a metal's p."}, "notes": ["Our DFT code projects the states on free atoms' orbitals, made orthogonal by Löwdin's method, and our own script averages over energy, so counts and shares are approximate.", "A shell's centre is the mean energy of the middle 80% of its filled states, over all its element's atoms, and its marks are the means around their 10% and 90% points. Its count includes its share of the bonds, so a formally empty shell has one too.", "Energies are from the Fermi level, and states are counted down to −12 eV, or −17 for Nb 4d, Te 5s and Te 5p. A shell may have gaps between its marks, so its centre is a mean and needn't be a level. Weight in a distant band can pull a mark far out, and the centre too.", "Densities of states are of both spins, and are converged to about 5%, except beside narrow peaks and in dips. Those at the Fermi level are averaged over about 0.1 eV, so beside a steep edge they take in its tail.", "The rest of the states lies in shells that aren't named, such as most elements' outer s, or in no orbital, as between the atoms. Most metals' empty p shells aren't projected on, so their neighbours' counts and shares take in part of that weight.", "These states are calculated without spin–orbit coupling, which would split Te 5p."], "structure": {"cell": {"a": 14.182, "b": 3.781, "c": 6.734, "beta": 116.23}, "sites": [["Ru", "2a", 0, 0, 0], ["Nb", "4i", 0.2575, 0, 0.3257], ["Te", "4i", 0.0951, 0, 0.439], ["Te", "4i", 0.3665, 0, 0.0249]], "relaxed_in": "r²SCAN", "starting_structure": "a calculated one from the Alexandria database"}, "values": {"filled_shells": {"Ru 4d": {"electrons_per_atom": 7.5, "centre_eV": -2.19, "lower_mark_eV": -4.8, "upper_mark_eV": -0.5}, "Nb 4d": {"electrons_per_atom": 4.4, "centre_eV": -2.31, "lower_mark_eV": -6.6, "upper_mark_eV": -0.4}, "Te 5s": {"electrons_per_atom": 1.7, "centre_eV": -11.98, "lower_mark_eV": -12.9, "upper_mark_eV": -9.0}, "Te 5p": {"electrons_per_atom": 4.1, "centre_eV": -3.8, "lower_mark_eV": -5.8, "upper_mark_eV": -1.5}}, "states_at_the_fermi_level_per_eV_per_atom": 0.38, "mean_states_per_eV_per_atom_in_ranges_from_the_fermi_level": {"−1.5 to 0 eV": 0.83, "−0.3 to 0 eV": 0.5, "0 to 0.3 eV": 0.37, "0 to 1.5 eV": 0.51}, "shares_at_the_fermi_level_percent": {"Nb 4d": 48, "Ru 4d": 25, "Te 5p": 21, "Te 5s": 2, "the rest": 3}, "states_at_the_fermi_level_per_eV_per_atom_of_its_element": {"Ru 4d": 0.68, "Nb 4d": 0.64, "Te 5s": 0.014, "Te 5p": 0.14}}, "ground_state": {"method": "r²SCAN", "program": "our DFT code", "energy_above_hull_meV_per_atom": 95, "magnetic_order": "none"}, "notes_on_the_results": {"notes": ["Within 1.5 eV of the Fermi level the density of states, per eV and atom and averaged over about 0.1 eV, is highest (1.66) at −1.10 eV. It stays above half of that from −1.28 to −0.93 eV. Within 1.5 eV of the Fermi level it is lowest (0.35) at +0.10 eV."]}, "run_times": {"this_property": ["Our DFT code, r²SCAN single point with density of states (7 atoms, 600 k-points, 3,564-point k-mesh for the density of states): 47 s on 16 vCPUs (AMD EPYC)."]}}